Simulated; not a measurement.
{"material": "Fm-3m Rh₂P(100) on P6₃/mmc Hf(0001)", "family": "joints between two conductors", "design": {"substrate": "Hf", "film": "Rh2P", "fit": 1}, "method": "One abrupt interface between two stoichiometric slabs in vacuum, at 0 K, with the film strained to the substrate. Indices are on the axes of each space group's standard setting. Each crystal was relaxed beforehand in r²SCAN+rVV10 in VASP. The learned potential PET-MAD ranked its faces and endings, and with D3 chose the arrangement, and but for magnetic metals and some other magnets set the film's thinning and inner displacements and each slab's far face, which DFT holds as they are. r²SCAN+rVV10 in our DFT code (PAW, 480 eV, dipole correction) relaxed up to 6 Å on each side of the interface, and the same atoms of each slab alone, for up to three pairs of endings. The values are those of the pair with the highest work of separation less the cost of its two cuts, which is the potential's less what the bare slabs gain in DFT.", "check_against_measurements": {"summary": "The works were compared with published values for 30 pairs. The 6 pairs of solid elements, whose values rest on estimated surface energies, were 0.27 J/m² off (root mean square), but the 24 of a metal on a carbide, nitride or boride, mostly measured as liquid drops and then raised by 28% (the median by which the solid metals' calculated surface energies exceed their liquids' measured surface tensions), were 1.3 J/m² too high on average, and their differences hardly beat predicting none (1.15 against 1.26 J/m²). The work functions of 41 faces, nearly all of elements, were 0.31 eV off, and 0.11 eV too low on average. Works between other compounds, and the distance, are unchecked. About a fifth of the library was added after this comparison: most of its magnets, ordered alloys and semimetals, every crystal of over 24 atoms, and those with Pr, Nd or a noble gas.", "properties": {"work of separation": {"bar": "missed, with an error in a change of 1.18 J/m², against a bar of 0.45 and 1.44 for predicting no change", "least_change_taken_as_resolved": "1.45 J/m²"}, "contact potential": {"bar": "missed, with an error in a change of 0.41 eV, against a bar of 0.30 and 0.82 for predicting no change", "least_change_taken_as_resolved": "0.45 eV"}}}, "warnings": ["Nothing tests how far the two crystals would react in time, or whether this interface could be grown. Other faces, endings or oxygen contents can give very different values."], "caution": "Some of these results are doubtful; see the notes after them.", "substrate": {"formula": "Hf", "space_group": "P6_3/mmc", "lattice_lengths_A": [3.183, 3.183, 5.022], "face": "(0001)", "cells_in_the_ending": 1, "outer_planes_before_relaxing": "Hf, Hf at 2.5 Å", "bare_work_function_eV": 4.63}, "film": {"formula": "Rh2P", "space_group": "Fm-3m", "lattice_lengths_A": [5.498, 5.498, 5.498], "face": "(100)", "cells_in_the_ending": 1, "outer_planes_before_relaxing": "Rh₂, P at 1.4 Å, Rh₂ at 2.7 Å", "on_the_relaxed_bare_face": "each element's outermost atom lies at a depth of 0.0 Å for Rh and 1.2 Å for P", "note": "The lattice lengths are the unstrained crystal's, and the bare levels the strained film's.", "bare_work_function_eV": 4.89}, "fit": "3 cells of Rh₂P(100) on 5 of Hf(0001), with [001] along [1-100], in 43.9 Å² and 70 atoms; the film is strained by +0.3% and −3.5% in the plane and +0.8% along its normal", "values": {"work_of_separation_J_per_m2": 5.94, "shortest_distance_across_A": 2.56, "contact_potential_eV": 0.26}, "standard_errors": {}, "definitions": {"work_of_separation_J_per_m2": "The energy to part the interface into two relaxed slabs, with the film still strained.", "shortest_distance_across_A": "The shortest distance between an atom of the substrate and one of the film.", "contact_potential_eV": "The film's work function less the substrate's, on the bare faces that join."}, "search": ["the learned potential PET-MAD, with D3's dispersion, relaxed 32 placings of 2 pairs of endings, and has a work of separation of 6.07 J/m² for this one", "Hf ends, before relaxing and in one cell of its face, in Hf, Hf at 2.5 Å", "Rh₂P ends, before relaxing and in one cell of its face, in Rh₂, P at 1.4 Å, Rh₂ at 2.7 Å"], "other_endings": [], "bonding": "shortest distance across 2.56 Å (Rh–Hf, the film's atom first); contacts within 1.17 times their covalent radii and 0.7 Å of both atoms' shortest: Rh–Hf 41.0 per nm² at 2.56–3.25 Å", "structure": {"cell_A": [[0.0, 5.513, 0.0], [-7.957, -2.756, 0.0], [0.0, 0.0, 38.4]], "symbols": "Hf Hf Hf Hf Hf Hf Hf Hf Hf Hf Hf Hf Hf Hf Hf Hf Hf Hf Hf Hf Hf Hf Hf Hf Hf P Rh Rh P Rh Rh P Rh Rh P Rh Rh P Rh Rh P Rh Rh P Rh Rh P Rh Rh P Rh Rh P Rh Rh P Rh Rh P Rh Rh P Rh Rh P Rh Rh P Rh Rh", "substrate_atoms": 25, "positions_from_the_learned_potential_A": [[-4.78, 0.92, 6.98], [-6.37, 1.84, 9.4], [-4.77, 0.92, 11.96], [-6.39, 1.84, 14.46], [-4.86, 0.9, 16.95], [-1.59, 0.92, 6.98], [-3.18, 1.84, 9.4], [-1.59, 0.92, 11.96], [-3.2, 1.83, 14.45], [-1.76, 0.9, 17.03], [-3.19, 3.67, 6.98], [-4.77, -0.92, 9.4], [-3.18, 3.68, 11.96], [-4.75, -0.92, 14.45], [-3.09, 3.66, 16.94], [-6.37, -1.84, 6.98], [-0.0, 1.84, 9.4], [-6.37, -1.84, 11.96], [-7.96, -0.89, 14.53], [-6.21, -1.85, 17.03], [-0.0, 3.67, 6.98], [-1.59, 4.59, 9.4], [-0.0, 3.68, 11.96], [-1.56, 4.6, 14.47], [-7.95, 0.92, 17.22], [-7.94, -1.83, 31.42], [-6.61, 2.3, 30.17], [-6.61, -0.45, 30.17], [-7.94, 0.92, 28.78], [-1.31, 5.06, 27.4], [-6.61, 2.3, 27.4], [-7.94, -1.83, 26.03], [-6.61, 2.3, 24.64], [-1.31, 5.06, 24.64], [-7.94, 0.93, 23.27], [-1.31, -0.45, 21.91], [-1.31, 2.31, 21.9], [-7.94, -1.83, 20.52], [-6.63, 2.27, 19.16], [-1.29, 5.03, 19.16], [-5.28, 0.92, 31.42], [-3.96, -0.45, 30.17], [-3.96, 2.3, 30.17], [-5.28, 3.68, 28.78], [-6.61, -0.46, 27.4], [-3.96, -0.45, 27.4], [-5.28, 0.92, 26.03], [-3.96, -0.45, 24.64], [-6.61, -0.45, 24.64], [-5.28, 3.68, 23.26], [-6.61, -0.45, 21.9], [-6.61, 2.3, 21.91], [-5.27, 0.93, 20.49], [-3.91, -0.34, 19.02], [-6.61, -0.44, 19.14], [-2.63, 3.68, 31.42], [-1.31, 2.3, 30.17], [-1.3, 5.06, 30.17], [-2.63, 0.92, 28.78], [-3.96, 2.3, 27.4], [-1.31, 2.3, 27.4], [-2.63, 3.68, 26.03], [-1.31, 2.3, 24.64], [-3.96, 2.3, 24.64], [-2.64, 0.93, 23.26], [-3.96, 2.3, 21.86], [-3.96, -0.46, 21.86], [-2.65, 3.68, 20.49], [-1.31, 2.32, 19.14], [-4.01, 2.41, 19.03]], "relaxed_positions_A": [[-4.78, 0.92, 6.98], [-6.37, 1.84, 9.4], [-4.77, 0.92, 11.96], [-6.39, 1.84, 14.44], [-4.83, 0.89, 16.95], [-1.59, 0.92, 6.98], [-3.18, 1.84, 9.4], [-1.59, 0.92, 11.96], [-3.19, 1.83, 14.44], [-1.72, 0.89, 16.99], [-3.19, 3.67, 6.98], [-4.77, -0.92, 9.4], [-3.18, 3.68, 11.96], [-4.77, -0.91, 14.44], [-3.13, 3.65, 16.94], [-6.37, -1.84, 6.98], [-0.0, 1.84, 9.4], [-6.37, -1.84, 11.96], [-7.96, -0.87, 14.52], [-6.26, -1.87, 16.98], [-0.0, 3.67, 6.98], [-1.59, 4.59, 9.4], [0.0, 3.68, 11.96], [-1.56, 4.61, 14.44], [-7.96, 0.87, 17.23], [-7.94, -1.84, 31.46], [-6.61, 2.29, 30.2], [-6.61, -0.46, 30.2], [-7.94, 0.91, 28.82], [-1.31, 5.05, 27.43], [-6.61, 2.29, 27.43], [-7.94, -1.84, 26.06], [-6.61, 2.29, 24.68], [-1.31, 5.05, 24.68], [-7.94, 0.91, 23.29], [-1.31, -0.46, 21.91], [-1.31, 2.29, 21.91], [-7.94, -1.84, 20.52], [-6.63, 2.24, 19.14], [-1.3, 5.01, 19.14], [-5.29, 0.91, 31.46], [-3.96, -0.47, 30.2], [-3.96, 2.29, 30.2], [-5.29, 3.67, 28.82], [-6.61, -0.47, 27.43], [-3.96, -0.47, 27.43], [-5.29, 0.91, 26.06], [-3.96, -0.46, 24.68], [-6.61, -0.46, 24.68], [-5.28, 3.67, 23.29], [-6.62, -0.47, 21.91], [-6.62, 2.29, 21.91], [-5.29, 0.9, 20.53], [-3.9, -0.31, 19.03], [-6.6, -0.48, 19.12], [-2.63, 3.67, 31.46], [-1.31, 2.29, 30.2], [-1.31, 5.05, 30.2], [-2.63, 0.91, 28.82], [-3.96, 2.29, 27.43], [-1.31, 2.29, 27.43], [-2.63, 3.67, 26.06], [-1.31, 2.29, 24.68], [-3.96, 2.29, 24.68], [-2.64, 0.92, 23.29], [-3.97, 2.28, 21.88], [-3.96, -0.47, 21.89], [-2.64, 3.67, 20.53], [-1.34, 2.28, 19.12], [-4.03, 2.45, 19.02]], "largest_force_eV_per_A": 0.075}, "notes_on_the_results": {"warnings": ["Alone, the slab of Rh₂P has rearranged, moving an atom of Rh by 1.4 Å. Its bare levels are that slab's, and the work is measured against it."]}, "run_times": ["structure search with the learned potential PET-MAD and D3 (70 atoms): 140 s on 16 vCPUs (AMD EPYC).", "r²SCAN+rVV10 relaxation of a slab in our DFT code, 2 runs (45 to 70 atoms): 82 to 212 s each on 16 vCPUs (AMD EPYC, Intel Xeon).", "r²SCAN+rVV10 single point of a slab in our DFT code, 3 runs (25 to 70 atoms): 45 to 206 s each on 16 vCPUs (AMD EPYC).", "r²SCAN+rVV10 relaxation of a slab in our DFT code (25 atoms): 107 s on 16 vCPUs (AMD EPYC)."]}